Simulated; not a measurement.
{"formula": "Pb0.633Ag0.367Se", "space_group": "Fm-3m", "property": "random alloy", "of": {"alloy": "Pb1-xAgxSe", "x": 0.367}, "method": {"name": "r²SCAN+rVV10 on a special quasirandom cell of 60 atoms, at 0 K and without the entropy of mixing", "program": "The DFT code, and icet 4.0 for the arrangement", "known_error": "We have no test on such alloys, and in our tests on eight alloys of two metals, the mixing energy missed the measured or fitted one by 17 meV per atom on average, and by 48 in Cu–Au."}, "notes": ["Pb and Ag differ by an odd number of valence electrons. The cell has no spin and no defect to compensate that, where a real alloy may trap or compensate its carriers.", "The distances are means over each shared site's 6 nearest atoms.", "The formation energy is relative to fcc Ag, fcc Pb and trigonal Se."], "caution": "Some of these results are doubtful; see the notes after them.", "values": {"mixing_energy_meV_per_atom": 50.6, "interaction_parameter_eV_per_shared_site": 0.436, "formation_energy_eV_per_atom": -0.399, "density_g_per_cm3": 8.17, "volume_Å3_per_atom": 25.38, "volume_above_vegards_law_percent": -0.3, "mean_nearest_neighbour_distances_Å": {"Pb–Se": 2.99, "Ag–Se": 2.86}}, "structure": {"cell": {"a": 5.878}, "sites": [[{"Pb": 0.633, "Ag": 0.367}, "4a", 0, 0, 0], ["Se", "4b", 0.5, 0.5, 0.5]], "relaxed_in": "r²SCAN+rVV10", "starting_structure": "one between the relaxed PbSe and AgSe, both begun in the structure of PbSe, which is a measured one from the Crystallography Open Database"}, "ground_state": {"method": "r²SCAN+rVV10", "program": "dft", "energy_above_hull_meV_per_atom": 64}, "notes_on_the_results": {"notes": ["The cell has no gap in r²SCAN+rVV10, so HSE06 wasn't run.", "By a learned potential, AgSe would distort in this structure and gain 52 meV per atom. Its energy and volume leave that out, while the alloy's cell was free to distort, so the mixing energy may be too low, and the departure from Vegard's law may be the distortion's.", "Among measured and predicted phases the hull is of PbSe (Fm-3m), AgSe2 (Pa-3) and Ag2Se (P2_12_12_1), and lies 13 meV per atom below the end members in this structure, from which the mixing energy is taken.", "The mixing energy takes the end members on their usual meshes, and would be 49.8 meV per atom with them on the cell's own k-points. In our tests on small cells of metals, the k-points left errors of up to 4 meV per atom in the mixing energy.", "Neither end member was found to have moments, and the cell was calculated without spin. Another cell, which was started with parallel spins on Ag, gave a mixing energy of 50.6 meV per atom, at x = 0.367.", "The structure is the supercell's average, in PbSe's symmetry, and the atoms lie up to 0.38 Å from its sites. A learned potential took the relaxation's first steps, and DFT finished it."]}, "run_times": {"this_property": ["r²SCAN+rVV10 single point, 3 runs (2 atoms): from 3 s (6×6×6 k-mesh, spin-polarised) to 3 s (6×6×6 k-mesh) on 4 vCPUs (AMD EPYC 9R45), summing to 9 s.", "r²SCAN+rVV10 relaxation (2 atoms, 7×7×7 k-mesh, 4 steps): 10 s on 4 vCPUs (AMD EPYC 7R43).", "r²SCAN+rVV10 single point with band energies, 2 runs (2 atoms, 7×7×7 k-mesh): 3 s (bands at 73 k-points) and 3 s (bands at 3 k-points) on 4 vCPUs (Intel Xeon 6975P-C).", "r²SCAN+rVV10+SOC single point with band energies (2 atoms, 6×6×6 k-mesh, bands at 6 k-points): 4 s on 4 vCPUs (AMD EPYC 9R45).", "r²SCAN+rVV10+SOC single point with density of states (2 atoms, 13×13×13 k-mesh): 9 s on 4 vCPUs (AMD EPYC).", "The learned potential PET-MAD, first guess at the structure, which DFT may not use (2 atoms): 11 s on 4 vCPUs (AMD EPYC).", "r²SCAN+rVV10 single point, 7 runs (2 atoms): from 5 s (6×6×6 k-mesh, spin-polarised) to 26 s (2,400 k-points) on 4 vCPUs (Intel Xeon), summing to 78 s.", "r²SCAN+rVV10 single point, 2 runs (60 atoms, 80 k-points): 6.6 to 7.7 min each on 16 vCPUs (Intel Xeon).", "r²SCAN+rVV10 relaxation, 6 runs (2 atoms): from 5 s (1,024 k-points, 2 steps) to 21 s (13×13×13 k-mesh, spin-polarised, 5 steps) on 4 vCPUs (Intel Xeon), summing to 78 s.", "r²SCAN+rVV10 relaxation, 3 runs (60 atoms, 36 k-points, 7 steps): from 6.0 min to 17 min (both of those: spin-polarised) on 16 vCPUs, summing to 33 min.", "r²SCAN+rVV10 single point with band energies (2 atoms, 10×10×10 k-mesh, bands at 177 k-points): 7 s on 4 vCPUs (Intel Xeon).", "The learned potential PET-OMat, relaxations of the shaken end members, with the choice of their supercell (60 atoms): 2.0 min on 4 vCPUs (AMD EPYC).", "icet and the learned potential PET-OMat, search for a special quasirandom structure, and its relaxation to start DFT from (60 atoms): 41 s on 4 vCPUs (AMD EPYC).", "Together these used 13 vCPU-hours.", "Of these, the runs added for a random alloy's supercell (methods run: r²SCAN+rVV10, a learned potential) used 13 vCPU-hours.", "A calculation may also rest on runs that weren't added for it.", "Its runs, timed or not, include those on its pure end members."]}}